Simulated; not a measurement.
{"formula": "Na4NdPu3S8", "space_group": "R-3m", "property": "magnetic ground state among collinear orders", "method": {"name": "r²SCAN", "program": "our DFT code", "known_error": "On compounds of Ce, Yb and the actinides in our tests, it told rightly whether a magnet has a net moment or is an antiferromagnet in 29 of 41, and gave moments to 30 of 43 that have no magnetic order."}, "notes": ["The moments are spins alone, and a site's is that within a sphere whose radius is about 0.4 of its atom's shortest bond.", "A label such as S1 counts that element's sites, in the structure's order.", "The values with spin–orbit coupling rest on a further run, with no atom moved and the spins started along c. All the others leave it out. That run, and the one without it on the same k-points, are VASP's in r²SCAN, since our DFT code can't add it with our PAW files that hold 4f electrons in the core. VASP's hold them there too. A small change in an actinide's spin doesn't show that the coupling matters little.", "Nd is calculated as trivalent, with its 4f electrons held in the core, so their moment and levels are left out. Its PAW file is pslibrary's, regenerated with an added f projector that was set by agreement with VASP.", "A partly filled 5f shell has several states in r²SCAN, and a calculation can end in one that is up to 0.1 eV per atom above the lowest, with another gap and another ranking of the magnetic orders.", "The moments on plutonium are the spins alone, without the orbital moment, which opposes the spin and is usually as large or larger. The real moments on plutonium, and their order, may be quite different, or they may vanish. With five 5f electrons plutonium's real moment is about 1 μB at most, and with six it is zero, so a larger spin here doesn't mean a larger real moment.", "r²SCAN puts the filled 5f levels of plutonium too high and the empty ones too low, so the real gap may be much wider than r²SCAN's.", "With spin–orbit coupling a gap in r²SCAN is usually too narrow, so it needn't be nearer the real one than the gap without.", "The ground state's values with spin–orbit coupling are our DFT code's without it, plus the changes that VASP finds in r²SCAN, since our DFT code can't add it with our PAW files that hold 4f electrons in the core."], "caution": "Some of these results are doubtful; see the notes after them.", "structure": {"cell": {"a": 8.192, "c": 19.819}, "sites": [["Na", "3a", 0, 0, 0], ["Na", "9e", 0.5, 0, 0], ["Nd", "3b", 0, 0, 0.5], ["Pu", "9d", 0.5, 0, 0.5], ["S", "6c", 0, 0, 0.2436], ["S", "18h", 0.165, 0.835, 0.0891]], "relaxed_in": "r²SCAN", "starting_structure": "a calculated one from the Alexandria database"}, "values": {"magnetic_order_without_4f_moments": "ferromagnetic", "kind_of_order_is_decided_in_this_method": false, "net_moment_without_4f_moments_μB_per_formula_unit": 15.0, "magnetisation_without_4f_moments_T": 0.46, "site_moments_without_4f_moments_μB": {"Pu": 4.74, "S1": -0.07, "S2": -0.04}, "with_spin_orbit": {"sizes_of_spin_moments_without_4f_moments_μB": {"Pu": 4.57}, "net_spin_moment_without_4f_moments_μB_per_formula_unit": 14.54}, "without_it_on_the_same_k_points": {"sizes_of_spin_moments_without_4f_moments_μB": {"Pu": 4.73}, "net_spin_moment_without_4f_moments_μB_per_formula_unit": 15.0}, "list_of_orders": [{"order": "parallel spins", "energy_meV_per_magnetic_atom": 0}, {"order": "spins opposed in none of the Pu–Pu pairs at 4.10 Å and all at 7.02 Å", "energy_meV_per_magnetic_atom": 0.3}, {"order": "spins opposed in 1/3 of the Pu–Pu pairs at 4.10 Å and 1/6 at 7.02 Å", "energy_meV_per_magnetic_atom": 16.0}, {"order": "spins opposed in 1/3 of the Pu–Pu pairs at 4.10 Å and 2/3 at 7.02 Å", "energy_meV_per_magnetic_atom": 16.2}]}, "ground_state": {"method": "r²SCAN", "program": "our DFT code", "energy_above_hull_meV_per_atom": 0}, "notes_on_the_results": {"notes": ["By their coarse meshes of k-points, the list's energies can be several meV off.", "The magnetic order is undecided, since the lowest states are too close to rank with confidence. One of them has opposed spins and no net moment, and the values are for another.", "This is the lowest state found from eight collinear starts. The list's distances and energies, per Pu, are from rougher runs with fewer k-points, on the structure relaxed from parallel spins. With the full k-points, and relaxed only where that promised a gain, the best other state lies 0.4 meV per Pu higher. The list leaves out further states, from +19.7 up.", "The ground state's band edges weren't searched for again with spin–orbit coupling, so its gap with that may be too wide."]}}